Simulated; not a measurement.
{"formula": "Ba2Pd5In4", "space_group": "Fmmm", "property": "electric field gradients and quadrupole couplings", "method": {"name": "r²SCAN", "program": "our DFT code", "known_error": "In our tests on 74 crystals, 83 quadrupole couplings of various elements lay typically 10% from the measured ones, and within 25% four times in five, though small ones can be far off."}, "notes": ["The gradients are for atoms at rest. Vzz is the tensor's principal value of largest size. A coupling is the size of eQVzz/h, for the isotope's tabulated quadrupole moment Q (Stone, IAEA, INDC(NDS)-0833, 2021). A site's number counts its element's sites in the structure's order.", "Spin–orbit coupling is left out, which can move the gradients at and beside In. In our tests it moved some heavy elements' by next to nothing, and Bi's in Bi₂Se₃ by over half."], "caution": "Some of these results are doubtful; see the notes after them.", "values": {"sites": {"Ba": {"Vzz_1e21_V_per_m2": -5.63, "asymmetry": 0.98, "isotope": "137Ba", "quadrupole_coupling_size_MHz": 32.1, "highest_NQR_line_MHz": 18.4}, "Pd1": {"Vzz_1e21_V_per_m2": 3.59, "asymmetry": 0.61, "isotope": "105Pd", "quadrupole_coupling_size_MHz": 57.2, "highest_NQR_line_MHz": 16.1}, "Pd2": {"Vzz_1e21_V_per_m2": -4.7, "asymmetry": 0.32, "isotope": "105Pd", "quadrupole_coupling_size_MHz": 75.0, "highest_NQR_line_MHz": 22.1}, "Pd3": {"Vzz_1e21_V_per_m2": 8.09, "asymmetry": 0.32, "isotope": "105Pd", "quadrupole_coupling_size_MHz": 129, "highest_NQR_line_MHz": 38.0}, "In": {"Vzz_1e21_V_per_m2": -13.4, "asymmetry": 0.37, "Vzz_axis": "at 19° to its shortest bond (to Pd)", "isotope": "115In", "quadrupole_coupling_size_MHz": 251, "highest_NQR_line_MHz": 41.3}}}, "structure": {"cell": {"a": 6.129, "b": 10.471, "c": 16.369}, "sites": [["Ba", "8i", 0, 0, 0.367], ["Pd", "4a", 0, 0, 0], ["Pd", "8e", 0.25, 0.25, 0], ["Pd", "8f", 0.25, 0.25, 0.25], ["In", "16m", 0, 0.1621, 0.1275]], "relaxed_in": "r²SCAN", "starting_structure": "a calculated one from the Alexandria database"}, "ground_state": {"method": "r²SCAN", "program": "our DFT code", "energy_above_hull_meV_per_atom": 47, "magnetic_order": "none"}, "notes_on_the_results": {"notes": ["By Löwdin's projections, In's p orbital along the axis of Vzz holds 0.80 electrons, and the two across it 0.66 each on average. These counts move charge from anions to cations, so they compare only between sites with like neighbours, and to about 0.03 electron. In our tests an imbalance of under 0.2 electron followed the gradient poorly.", "The gradient at Pd1, Pd2 and Pd3 is what is left of large parts that cancel. In our repeats of gradients over 0.3 × 10²¹ V/m² that passed our other checks, our DFT code's and VASP's sizes differed by over a quarter at 3 of 36 sites of Pd and 12 of 55 of Pt.", "At Ba, Pd1, Pd2 and Pd3, a coarser mesh of k-points may change the gradient by up to a quarter, or by 0.04 × 10²¹ V/m² where it is small.", "Where the asymmetry is near 1, Vzz's sign and axis say little."]}, "run_times": {"this_property": ["Our DFT code, r²SCAN single point with electric field gradients, 2 runs (11 atoms): 8 s (375 k-points) and 20 s (672 k-points) on 16 vCPUs (AMD EPYC).", "Our DFT code, r²SCAN single point (11 atoms, 375 k-points): 16 s on 16 vCPUs (AMD EPYC).", "Together these used 12 vCPU-minutes."]}}